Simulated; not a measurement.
{"formula": "FrEuBr3", "space_group": "Cmcm", "property": "refractive index and optical absorption", "method": {"name": "r²SCAN+rVV10 by independent particles, moved to HSE06's gap, without excitons, local fields, phonons or spin–orbit coupling", "program": "dft", "known_error": "We have no test on magnets, and in our tests on 54 other crystals with direct gaps over 1.2 eV, it missed the refractive index measured below the gap by 3% on average."}, "notes": ["Spin–orbit coupling, which is left out, narrows the band gap by an estimated 0.30 eV, and may move the onsets by as much.", "The onsets share the error of HSE06's gap. In our tests on three rock-salt chalcogenides of divalent europium, HSE06's gap was 1 to 1.5 eV narrower than the measured one, and we have no test on its other compounds.", "Coordinates of k are in the reciprocal axes of the conventional cell.", "The remaining notes are on the crystal's structure and ground state.", "Nearly all the compounds of Fr from which the hull is built are copies of like elements' compounds, so a missing competing phase is likelier than usual.", "r²SCAN can make the volume of a compound of divalent Eu 5% too small.", "r²SCAN puts europium's filled 4f states too high, so the real gap may be much wider than r²SCAN's.", "With spin–orbit coupling a gap in r²SCAN+rVV10 is usually too narrow, so it needn't be nearer the real one than the gap without.", "r²SCAN+rVV10 can choose the wrong magnetic order, or give one to a crystal that really has none."], "caution": "Some of these results are doubtful; see the notes after them.", "values": {"refractive_index_at_long_wavelengths": 1.74, "electronic_permittivity": 3.03, "refractive_index_at_589_nm": 1.78, "refractive_index_at_589_nm_by_polarisation": {"along a": 1.8, "along b": 1.75, "along c": 1.78}, "birefringence_at_long_wavelengths": 0.029, "birefringence_at_589_nm": 0.041, "abbe_number": 24, "onset_of_direct_absorption_at_1_per_μm_eV": 3.2, "onset_above_band_gap_eV": 0.05, "onset_of_direct_absorption_at_10_per_μm_eV": 7.55, "direct_absorption_at_589_nm_per_μm": 0, "efficiency_of_an_ideal_solar_cell_0.5_μm_thick_by_direct_absorption_percent": 2.8}, "structure": {"cell": {"a": 4.467, "b": 14.647, "c": 11.661}, "sites": [["Fr", "4c", 0, 0.252, 0.25], ["Eu", "4a", 0, 0, 0], ["Br", "4c", 0, 0.9545, 0.25], ["Br", "8f", 0, 0.3643, 0.5391]], "relaxed_in": "r²SCAN+rVV10", "starting_structure": "a guess, made by putting other elements into another crystal's structure, with its cell estimated from like compounds, by learned potentials and a fit to DFT's volumes"}, "ground_state": {"method": "r²SCAN+rVV10", "program": "dft", "energy_above_hull_meV_per_atom": 12, "magnetic_order": "ferromagnetic", "kind_of_order_is_decided_in_this_method": false}, "notes_on_the_results": {"notes": ["Every transition is moved up by 2.05 eV, which makes the least direct gap 3.15 eV, as in HSE06. That is also its band gap.", "The transition across r²SCAN+rVV10's least direct gap, at the zone-boundary point k = (0, 1, 0), is weak: its Kane energy 2|p|²/m is 0.16 eV, as a mean over polarisations (0.43 along a, 0.04 along b and 0.01 along c). That is summed over the 6 transitions within about 0.03 eV of the lowest. No transition at that point up to 3.0 eV higher has a mean Kane energy of 1 eV.", "Some polarisation reaches 1 per μm at 3.16 eV, and at 3.63 eV all of them do, a spread of 0.46 eV. By axis, it is first reached at 3.16 eV along a, 3.26 eV along b and 3.63 eV along c.", "Up to 10 eV, the mean ε₂, smoothed by 0.1 eV, has a peak of 0.64 at 4.5 eV.", "Sunlight (AM1.5G) offers 1.2 mA/cm² above the band gap of 3.15 eV, of which a film 500 nm thick on a mirror, with no reflection at its front, absorbs 1.1. With only the radiative loss of a perfect absorber with that gap, a film's efficiency would be 2.8%. That is as uncertain as the absorption near the edge.", "The shift exceeds the gap that it corrects, so the strength of the absorption near the edge is uncertain. Where that absorption is strong, the index is uncertain too, even at long wavelengths. In a magnet one shift for all transitions is crude, and those within an ion's own shell, which colour many such crystals, are missing. r²SCAN+rVV10 misplaces the f levels of Eu, so the transitions from or to them are unreliable.", "The remaining notes are on the crystal's structure and ground state.", "The magnetic order is undecided, since the lowest states are too close to rank with confidence.", "The gap depends on the order: in r²SCAN+rVV10 and on the same k-points, another state, with opposed spins and no net moment, has a gap that is 0.08 eV wider."]}, "run_times": {"this_property": ["HSE06 single point with band energies (10 atoms, 24 k-points, bands at 4 k-points, spin-polarised): 16 s on 32 vCPUs (AMD EPYC).", "r²SCAN+rVV10 single point with independent-particle optics, 2 runs (10 atoms, 160 k-points, spin-polarised): 50 s (1 k-point for the optics, 42 empty bands) and 13 min (89 empty bands, k·p interpolation between the k-points) on 16 vCPUs (Intel Xeon).", "Together these used 3.8 vCPU-hours."]}}